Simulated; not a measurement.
{"formula": "NiPt3", "space_group": "C2/m", "property": "magnetocrystalline anisotropy and orbital moments", "method": {"name": "r²SCAN with spin–orbit coupling, in the projected form, by second variation, summed by tetrahedra", "program": "dft", "known_error": "On 20 ferromagnetic metals in our tests, given their measured structures and orders, it had the measured easy direction for 16 and the anisotropy constant within a factor of two for 10, but another order can reverse its sign. r²SCAN has no unique form for spins that can tilt. On 60 random magnets with small cells, in the DFT code but with smearing, older PAW data and coarser k-meshes, the spin–orbit part in its multicollinear form, which we trust less, differed from the projected form's by a median of 21%, and had the other sign for 6. In the projected form, second variation came within 10% of self-consistent runs for 56 of the 58 of those that had both."}, "notes": ["The anisotropy field is 2K/M, the magnetic hardness is √(K/μ₀M²), and the bound on the energy product is for a coercivity as large as that field.", "With so heavy an element, second variation can be a third off a self-consistent result.", "The anisotropy is for 0 K, and includes the dipolar energy. We haven't tested the orbital moments against measurements.", "An element's sites are numbered as they come in the structure.", "The remaining notes are on the crystal's structure and ground state.", "r²SCAN can give a metal moments that are too large, or that the real one lacks, and can choose the wrong order."], "values": {"anisotropy_constant_MJ_per_m3": 0.9, "anisotropy_energy_meV_per_magnetic_atom": 0.32, "easy_axis": "[0.90 0 1]", "hard_axis": "[−0.23 0 1]", "direction_is_clear_of_the_k_point_error": true, "anisotropy_field_T": 6.1, "magnetic_hardness_parameter": 2.87, "bound_on_the_energy_product_kJ_per_m3": 27, "spin_magnetisation_T": 0.37, "orbital_moments_μB": {"spins along [0.90 0 1]": {"Ni": 0.021, "Pt1": 0.087, "Pt2": 0.04}, "spins along b": {"Ni": 0.007, "Pt1": 0.073, "Pt2": 0.055}}}, "structure": {"cell": {"a": 9.074, "b": 2.738, "c": 4.728, "beta": 101.22}, "sites": [["Ni", "2a", 0, 0, 0], ["Pt", "2d", 0, 0.5, 0.5], ["Pt", "4i", 0.2587, 0, 0.7576]], "relaxed_in": "r²SCAN", "starting_structure": "a calculated one from the Alexandria database"}, "ground_state": {"method": "r²SCAN", "program": "dft", "energy_above_hull_meV_per_atom": 22, "magnetic_order": "ferromagnetic"}, "notes_on_the_results": {"notes": ["Spin–orbit coupling is added to the collinear state by second variation. In r²SCAN the spin moments within atomic spheres are Ni 1.16, Pt1 0.25, Pt2 0.26 μB.", "The easiest direction is [0.90 0 1]. Spins along b cost 0.322 meV per magnetic atom more, and along [−0.23 0 1], the hardest, 0.793. The barrier between the first two is K = 0.90 MJ/m³, to within about 0.26 from the k-points and how they are summed.", "In meV per magnetic atom, the energy along b less that along [0.90 0 1] is made of +0.340 from spin–orbit coupling in second variation with smearing, −0.013 from removing the smearing and −0.005 from the dipolar fields between the atoms (without a sample's shape). Half the change in each element's spin–orbit energy is Ni +0.040, Pt +0.384. That splits what two elements cause together equally between them, and would add up to the first part if second order were exact.", "Orbital moments are means over a site's atoms, projected on orthogonalised (Löwdin) atomic orbitals, in second variation, and positive where parallel to the atom's spin.", "The dipolar part is summed over the spin density of the run without spin–orbit coupling. It leaves out each atom's field on itself, taking an atom to be all the points that lie nearest to it.", "In its projected form, r²SCAN sees the spin density only along the direction that is being tested, so a tilt of the spins away from that direction has no exchange field.", "The finest k-mesh has 17,280 points. The directions' energies are summed on it by tetrahedra, which have no smearing but converge more slowly with the k-mesh. The density, the spin and orbital moments and the elements' shares have a Gaussian smearing of 0.1 eV. The PAW data and the cutoff, of 627 eV, are the defaults of the DFT code.", "The remaining notes are on the crystal's structure and ground state.", "Another structure of this formula, one built by analogy with a form of CoPt₃, in space group R-3m, lies 19 meV per atom below the crystal."]}, "run_times": {"this_property": ["r²SCAN single point (4 atoms, 640 k-points, spin-polarised): 36 s on 4 vCPUs (Intel Xeon).", "NumPy and SciPy, dipolar sum over the spin density: 2 s on 4 vCPUs (Intel Xeon).", "r²SCAN single point with force-theorem magnetic anisotropy, continued from the converged state, 2 runs (4 atoms, 640 k-points, spin-polarised): 4.2 min (5,120-point k-mesh for the non-self-consistent bands) and 10 min (17,280-point k-mesh for the non-self-consistent bands) on 4 vCPUs (Intel Xeon).", "Together these used 61 vCPU-minutes."]}}